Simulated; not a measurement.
{"formula": "ZrMo2Fe9", "space_group": "R-3m", "property": "plasma frequency and Fermi velocity", "method": {"name": "r²SCAN", "program": "The DFT code and BoltzTraP2 26.3.1", "known_error": "In our tests on 28 metals, its plasma frequencies missed the measured ones by 13% in the median and were mostly too high, most of all in the magnets Fe and FeSn, at 1.7 and 2.6 times the measured."}, "notes": ["BoltzTraP2 interpolated the bands from 1030 irreducible k-points. The sums over the Fermi surface are at 300 K, without spin–orbit coupling. The plasma frequency is Drude's, unscreened. All electrons are taken to have one mean free path λ, which isn't calculated. Correlations that make electrons heavier are left out.", "These are the figures of the magnetic order that is given, and can change much with that order.", "The remaining notes are on the crystal's structure and ground state.", "r²SCAN puts the magnetic metals Cr, Fe and Co too low in energy beside many of their compounds, so one that has been made can seem unstable, most of all where that element is among its competing phases.", "r²SCAN can give a metal moments that are too large, or that the real one lacks, and can choose the wrong order."], "structure": {"cell": {"a": 4.84, "c": 23.6}, "sites": [["Zr", "3a", 0, 0, 0], ["Mo", "6c", 0, 0, 0.1479], ["Fe", "3b", 0, 0, 0.5], ["Fe", "6c", 0, 0, 0.333], ["Fe", "18h", 0.1656, 0.8344, 0.248]], "relaxed_in": "r²SCAN", "starting_structure": "a calculated one from the Alexandria database"}, "values": {"plasma_frequency_eV": 2.64, "rms_fermi_velocity_1e5_m_per_s": 2.63, "resistivity_times_mean_free_path_1e-16_ohm_m2": 19.8, "lowest_plasma_frequency_eV": 2.46, "highest_plasma_frequency_eV": 2.72, "resistivity_times_mean_free_path_along_best_axis_1e-16_ohm_m2": 18.2, "resistivity_times_mean_free_path_along_worst_axis_1e-16_ohm_m2": 24.1, "spin_polarisation_of_current_percent": 22}, "ground_state": {"method": "r²SCAN", "program": "dft", "energy_above_hull_meV_per_atom": 127, "magnetic_order": "ferromagnetic"}, "notes_on_the_results": {"notes": ["The plasma frequency is 2.72 eV in the ab plane and 2.46 along c, with a root mean square of 2.64.", "The resistivity times λ is 18.2 × 10⁻¹⁶ Ω m² in the ab plane and 24.1 along c, with a harmonic mean of 19.8.", "The mean plasma frequency is 2.06 eV for the majority spin and 1.65 eV for the minority spin, which add in squares. In these sums the two spins have 0.31 and 0.20 states per eV and atom, with root-mean-square velocities of 2.62 and 2.65 × 10⁵ m/s. With one relaxation time, the current's spin polarisation is 22%, in favour of the majority spin."]}, "run_times": {"this_property": ["r²SCAN single point with band energies, 10 runs (12 atoms, 784 k-points, spin-polarised): from 20 s (bands at 343 k-points) to 46 s (bands at 320 k-points) on 16 vCPUs, summing to 5.3 min.", "BoltzTraP2, band interpolation and Boltzmann transport, 4 runs (12 atoms): from 6 s (17 bands, 58 irreducible k-points) to 15 s (19 bands, 1,030 irreducible k-points) on 4 vCPUs, summing to 35 s.", "Together these used 88 vCPU-minutes."]}}